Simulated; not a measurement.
{"formula": "FeAl2", "space_group": "Fddd", "property": "surface energy and band edges", "of": {"face": "(1 1 1)", "termination": "Al, with Al at 0.91 Å and Fe at 1.18 Å beneath it as cut"}, "method": {"name": "r²SCAN on a slab, with HSE06 for the band edges that are marked so", "program": "dft", "known_error": "Magnets with a gap are untested, and on ten faces of other crystals ionisation energies were on average 0.8 eV too low in r²SCAN and 0.4 eV off in HSE06, and up to 1.7 and 1.1 too low."}, "notes": ["The slab was started in the crystal's magnetic order, and no other was tried at the face.", "The band edges given are the crystal's own.", "The surface stress is rough: in our test on one face of a metal, it went from 0.8 to 1.9 N/m with the mesh and the thickness.", "The moments are sizes, for each element's outermost atoms, however deep those lie. Each is within a sphere whose radius is about 0.4 of its atom's shortest bond, so a change in that bond at the face changes the value by that alone.", "The cut breaks 32.5 Al–Al (2.56 to 2.72 Å) and 27.8 Fe–Al (2.52 to 2.69 Å) bonds per nm², for the two new faces together.", "The slab's atoms weren't shaken in DFT, so any distortion that orders the orbitals at the face may have been missed. In our tests with a U on six faces whose ions have a choice of orbitals, shaking lowered two surface energies, by 12 and 23%.", "The slab is bare and stoichiometric. A learned potential (PET-OMat) chose its cut and starting positions, from which r²SCAN relaxed it, with its middle held. A reconstruction may have been missed.", "The remaining notes are on the crystal's structure and ground state.", "r²SCAN puts the magnetic metals Cr, Fe and Co too low in energy beside many of their compounds, so one that has been made can seem unstable, most of all where that element is among its competing phases.", "In an intermetallic compound, boride, carbide or silicide of a transition metal, the gap in r²SCAN can be too wide as well as too narrow.", "r²SCAN can choose the wrong magnetic order, or give one to a crystal that really has none."], "caution": "Some of these results are doubtful; see the notes after them.", "values": {"surface_energy_J_per_m2": 1.92, "ionisation_energy_eV": 4.32, "electron_affinity_eV": 3.91, "ionisation_energy_hse06_eV": 4.24, "electron_affinity_hse06_eV": 3.91, "work_function_eV": 4.1, "gap_at_face_eV": 0.0, "tensile_surface_stress_averaged_over_directions_N_per_m": 3.3, "outer_atoms_move_out_from_slab_middle_A": {"Al": -0.07}, "moment_within_spheres_of_topmost_atoms_μB": {"Fe": 2.28}, "their_moment_within_spheres_in_the_crystal_μB": {"Fe": 1.67}}, "structure": {"origin_choice": 2, "cell": {"a": 4.653, "b": 7.807, "c": 8.612}, "sites": [["Fe", "8a", 0.125, 0.125, 0.125], ["Al", "16f", 0.125, 0.4511, 0.125]], "relaxed_in": "r²SCAN", "starting_structure": "a calculated one from the Alexandria database", "slab": {"atoms": 36, "thickness_A": 21.8, "surface_cell": {"a": 4.54, "b": 4.89, "gamma": 104.1}}}, "ground_state": {"method": "r²SCAN", "program": "dft", "energy_above_hull_meV_per_atom": 31, "magnetic_order": "antiferromagnetic"}, "notes_on_the_results": {"notes": ["The slab has no gap. That may be because its faces have states of their own, but also because its d or f electrons have filled other orbitals than in the crystal, so all its values are doubtful.", "HSE06 was run on a mesh that is coarse for a slab with no gap, so its band edges are less sure.", "The remaining notes are on the crystal's structure and ground state.", "The crystal lies 31 meV per atom above another structure of this formula, one built by analogy with a form of RuAl₂, in space group I4/mmm."]}, "run_times": {"this_property": ["The learned potential PET-OMat, first guess at the structure, which DFT may not use (6 atoms): 8 s on 4 vCPUs (AMD EPYC).", "The learned potential PET-OMat, screening and relaxations of candidate slabs, 3 runs (at most 96 atoms): from 42 s (1 face) to 2.2 min (13 faces) on 16 vCPUs (AMD EPYC), summing to 3.8 min.", "r²SCAN relaxation in a fixed cell, 9 runs (spin-polarised, cell with vacuum): from 32 s (24 atoms, 25 k-points, 5 steps) to 3.1 min (36 atoms, 64 k-points, 3 steps) on 16 vCPUs, summing to 13 min.", "r²SCAN single point, 12 runs (spin-polarised): from 14 s (6 atoms, 2,304 k-points) to 4.0 min (36 atoms, 144 k-points, cell with vacuum) on 16 vCPUs, summing to 17 min.", "HSE06 single point with band energies (6 atoms, 105 k-points, bands at 4 k-points, spin-polarised): 31 s on 16 vCPUs (Intel Xeon).", "HSE06 single point (6 atoms, 105 k-points, spin-polarised): 37 s on 16 vCPUs (AMD EPYC).", "r²SCAN single point with band energies, 2 runs (6 atoms, bands at 1 k-point, spin-polarised): 6 s (105 k-points) and 9 s (256 k-points) on 4 vCPUs (Intel Xeon).", "HSE06 single point, 3 runs (24 atoms, 25 k-points, spin-polarised, cell with vacuum): 3.1 to 6.7 min each on 16 vCPUs, summing to 13 min.", "Together these used 13 vCPU-hours.", "These runs were for 3 cuts of its faces together."]}}